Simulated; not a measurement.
{"formula": "Fe5Pt", "space_group": "P4/mmm", "property": "plasma frequency and Fermi velocity", "method": {"name": "r²SCAN", "program": "The DFT code and BoltzTraP2 26.3.1", "known_error": "In our tests on 28 metals, its plasma frequencies missed the measured ones by 13% in the median and were mostly too high, most of all in the magnets Fe and FeSn, at 1.7 and 2.6 times the measured."}, "notes": ["BoltzTraP2 interpolated the bands from 243 irreducible k-points. The sums over the Fermi surface are at 300 K, without spin–orbit coupling. The plasma frequency is Drude's, unscreened. All electrons are taken to have one mean free path λ, which isn't calculated. Correlations that make electrons heavier are left out.", "These are the figures of the magnetic order that is given, and can change much with that order.", "The remaining notes are on the crystal's structure and ground state.", "r²SCAN puts the magnetic metals Cr, Fe and Co too low in energy beside many of their compounds, so one that has been made can seem unstable, most of all where that element is among its competing phases.", "r²SCAN can give a metal moments that are too large, or that the real one lacks, and can choose the wrong order."], "structure": {"cell": {"a": 2.889, "c": 8.983}, "sites": [["Fe", "1a", 0, 0, 0], ["Fe", "2g", 0, 0, 0.3143], ["Fe", "2h", 0.5, 0.5, 0.1589], ["Pt", "1d", 0.5, 0.5, 0.5]], "relaxed_in": "r²SCAN", "starting_structure": "a calculated one from the Alexandria database"}, "values": {"plasma_frequency_eV": 5.7, "rms_fermi_velocity_1e5_m_per_s": 5.43, "resistivity_times_mean_free_path_1e-16_ohm_m2": 11.3, "lowest_plasma_frequency_eV": 5.5, "highest_plasma_frequency_eV": 6.08, "resistivity_times_mean_free_path_along_best_axis_1e-16_ohm_m2": 10.6, "resistivity_times_mean_free_path_along_worst_axis_1e-16_ohm_m2": 12.9, "spin_polarisation_of_current_percent": 71}, "ground_state": {"method": "r²SCAN", "program": "dft", "energy_above_hull_meV_per_atom": 33, "magnetic_order": "ferromagnetic"}, "notes_on_the_results": {"notes": ["The plasma frequency is 5.50 eV in the ab plane and 6.08 along c, with a root mean square of 5.70.", "The resistivity times λ is 10.6 × 10⁻¹⁶ Ω m² in the ab plane and 12.9 along c, with a harmonic mean of 11.3.", "The mean plasma frequency is 5.27 eV for the majority spin and 2.19 eV for the minority spin, which add in squares. In these sums the two spins have 0.13 and 0.39 states per eV and atom, with root-mean-square velocities of 10.0 and 2.40 × 10⁵ m/s. With one relaxation time, the current's spin polarisation is 71%, in favour of the majority spin.", "The remaining notes are on the crystal's structure and ground state.", "The crystal lies 33 meV per atom above another structure of this formula, one from Alexandria in space group Cmmm."]}, "run_times": {"this_property": ["r²SCAN single point with band energies (6 atoms, 1,152 k-points, bands at 110 k-points, spin-polarised): 35 s on 4 vCPUs (AMD EPYC).", "r²SCAN single point with band energies, 2 runs (6 atoms, 1,152 k-points, spin-polarised): 14 s (bands at 243 k-points) and 15 s (bands at 320 k-points) on 16 vCPUs (AMD EPYC).", "BoltzTraP2, band interpolation and Boltzmann transport, 2 runs (6 atoms, 15 bands): 25 s (243 irreducible k-points) and 34 s (110 irreducible k-points) on 4 vCPUs (AMD EPYC).", "Together these used 14 vCPU-minutes."]}}